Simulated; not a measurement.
{"formula": "Rb2K2OAt2", "space_group": "I4/mmm", "property": "electric field gradients and quadrupole couplings", "method": {"name": "r²SCAN+rVV10", "program": "dft", "known_error": "In our tests on 74 crystals, 83 quadrupole couplings of various elements lay typically 10% from the measured ones, and within 25% four times in five, though small ones can be far off."}, "notes": ["The gradients are for atoms at rest. Vzz is the tensor's principal value of largest size. A coupling is the size of eQVzz/h, for the isotope's tabulated quadrupole moment Q (Stone, IAEA, INDC(NDS)-0833, 2021).", "Spin–orbit coupling is left out, which can move the gradients at and beside At. In our tests it moved some heavy elements' by next to nothing, and Bi's in Bi₂Se₃ by over half.", "We haven't compared a gradient at At with measurement, so the known error doesn't cover it.", "The remaining notes are on the crystal's structure and ground state.", "Nearly all the compounds of At from which the hull is built are copies of like elements' compounds, so a missing competing phase is likelier than usual.", "Spin–orbit coupling, left out unless a result names it, is strong in At. In our r²SCAN tests it raised four astatides' formation energies by 0.2 eV per At atom, lowered KAtF₄'s by as much, and narrowed the astatides' gaps by up to 0.9 eV.", "The gap in r²SCAN+rVV10 is typically 20 to 30% too narrow, by our tests."], "values": {"sites": {"Rb": {"Vzz_1e21_V_per_m2": -7.84, "asymmetry": 0.0, "isotope": "87Rb", "quadrupole_coupling_size_MHz": 25.3, "highest_NQR_line_MHz": 12.7}, "K": {"Vzz_1e21_V_per_m2": -7.63, "asymmetry": 0.07, "Vzz_axis": "at right angles to c (towards a neighbouring O)", "isotope": "39K", "quadrupole_coupling_size_MHz": 11.1, "highest_NQR_line_MHz": 5.57}, "O": {"Vzz_1e21_V_per_m2": -0.87, "asymmetry": 0.0, "isotope": "17O", "quadrupole_coupling_size_MHz": 0.539, "highest_NQR_line_MHz": 0.162}, "At": {"Vzz_1e21_V_per_m2": -1.11, "asymmetry": 0.0}}}, "structure": {"cell": {"a": 5.357, "c": 18.272}, "sites": [["Rb", "4e", 0, 0, 0.1469], ["K", "4c", 0, 0.5, 0], ["O", "2a", 0, 0, 0], ["At", "4e", 0, 0, 0.3566]], "relaxed_in": "r²SCAN+rVV10", "starting_structure": "a guess, made by putting other elements into another crystal's structure, with its cell estimated from like compounds, by learned potentials and a fit to DFT's volumes"}, "ground_state": {"method": "r²SCAN+rVV10", "program": "dft", "energy_above_hull_meV_per_atom": 0, "magnetic_order": "none"}, "notes_on_the_results": {"notes": ["Among the atoms of K, Vzz lies along 2 different directions."]}, "run_times": {"this_property": ["r²SCAN+rVV10 single point with electric field gradients (7 atoms, 147 k-points): 18 s on 4 vCPUs (Intel Xeon)."]}}